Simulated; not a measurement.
{"formula": "C40H26Br2", "space_group": "C2", "property": "spin–orbit splittings at the band edges", "method": {"name": "r²SCAN with spin–orbit coupling", "program": "dft", "known_error": "In our tests on 11 semiconductors with no atom heavier than tellurium, r²SCAN's split-off energies were typically 5% under the measured ones (in Carrier and Wei, arXiv:cond-mat/0403409), while its gaps are usually too narrow, and its spin splittings have had only one test against measurement (Sakano et al., arXiv:1205.3005)."}, "notes": ["The bands, and so the gap, were made self-consistent with spin–orbit coupling, with no atom moved.", "Coordinates of k are in the reciprocal axes of the conventional cell.", "The remaining notes are on the crystal's structure and ground state.", "In a crystal of molecules, the gap in r²SCAN+rVV10 was typically 35 to 45% narrower than by G₀W₀ in our tests."], "values": {"r²SCAN_gap_without_the_coupling_eV": 2.46, "r²SCAN_gap_with_the_coupling_eV": 2.46, "valence_top_at": "Γ", "conduction_bottom_at": "near k = (0, 0.46, 0.48)", "valence_spin_splitting_meV": 0, "valence_spin_splitting_coefficient_α_eV_Å": "under 0.05", "conduction_spin_splitting_meV": 0}, "structure": {"cell": {"a": 25.576, "b": 5.44, "c": 10.976, "beta": 110.98}, "sites": [["C", "4c", 0.021, -0.0004, 0.2383], ["C", "4c", 0.0268, 0.7795, 0.0429], ["C", "4c", 0.0351, 0.0241, 0.3721], ["C", "4c", 0.0408, 0.8018, 0.1859], ["C", "4c", 0.0692, 0.8495, 0.4564], ["C", "4c", 0.0758, 0.6303, 0.2714], ["C", "4c", 0.075, 0.7822, 0.9982], ["C", "4c", 0.08, 0.6132, 0.9066], ["C", "4c", 0.0894, 0.6526, 0.4053], ["C", "4c", 0.1151, 0.9693, 0.044], ["C", "4c", 0.123, 0.6391, 0.859], ["C", "4c", 0.1376, 0.4827, 0.7625], ["C", "4c", 0.1574, 1, 0.9943], ["C", "4c", 0.1608, 0.8364, 0.9], ["C", "4c", 0.188, 0.6126, 0.7528], ["C", "4c", 0.2001, 0.8242, 0.8317], ["C", "4c", 0.2212, 0.5486, 0.6821], ["C", "4c", 0.2235, 0.4202, 0.2389], ["C", "4c", 0.2346, 0.2035, 0.311], ["C", "4c", 0.2437, 0.9802, 0.8343], ["H", "4c", 0.0056, 0.1348, 0.8276], ["H", "4c", 0.0199, 0.1813, 0.4104], ["H", "4c", 0.0497, 0.4661, 0.8728], ["H", "4c", 0.0801, 0.8686, 0.5611], ["H", "4c", 0.092, 0.4763, 0.2329], ["H", "4c", 0.1032, 0.4731, 0.6679], ["H", "4c", 0.1166, 0.5167, 0.4693], ["H", "4c", 0.1116, 0.0962, 0.1169], ["H", "4c", 0.1468, 0.2924, 0.7958], ["H", "4c", 0.187, 0.1498, 0.0284], ["H", "4c", 0.1893, 0.5392, 0.238], ["H", "4c", 0.2138, 0.3827, 0.6239], ["H", "4c", 0.2471, 0.6462, 0.1071], ["Br", "4c", 0.1863, 0.1026, 0.3991]], "relaxed_in": "r²SCAN+rVV10", "starting_structure": "a measured one from the Crystallography Open Database"}, "ground_state": {"method": "r²SCAN+rVV10", "program": "dft", "energy_above_hull_meV_per_atom": 168, "magnetic_order": "none"}, "notes_on_the_results": {"notes": ["Without the coupling, neither edge is a threefold level that lies clear of the other bands, so no split-off energy is given.", "Spins at the valence edge: the band's two branches lie within 1 meV of each other. Near Γ they have no splitting that is linear in k, or one with a coefficient under 0.05 eV Å. The fit gives about 0.021, which is too small to be resolved here.", "Spins at the conduction edge: the band's two branches lie within 1 meV of each other. The edge lies 0.136 Å⁻¹ from the zone-boundary point k = (0.5, 0.5, −0.5), where time reversal makes them meet, and 5.5 meV lower than the band there. That is more than the splitting, so the edge has been moved by something else, and no linear coefficient describes it."]}, "run_times": {"this_property": ["r²SCAN single point, 2 runs (68 atoms): 16 s (15 k-points) and 33 s (60 k-points) on 16 vCPUs (Intel Xeon).", "r²SCAN single point with band energies, 2 runs (68 atoms, 15 k-points): 22 s (bands at 44 k-points) and 41 s (bands at 31 k-points) on 16 vCPUs.", "r²SCAN+SOC single point with band energies (68 atoms, 15 k-points, with a search for the band edges over many further k-points): 91 s on 16 vCPUs (AMD EPYC).", "Together these used 54 vCPU-minutes."]}}